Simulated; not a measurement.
{"formula": "CuN3", "space_group": "I4_1/amd", "property": "the band gap in LAK, TASK, mTASK or HLE17, semilocal stand-ins for a hybrid", "method": {"name": "a meta-GGA made for gaps, starting from the crystal as relaxed in r²SCAN", "program": "VASP 6.6.1", "settings": {"functional": "LAK"}, "run_in": "LAK", "in_general": "Each meta-GGA is self-consistent on the ground state's structure and magnetic order, without spin–orbit coupling. In our tests against measured gaps, mean errors for s–p semiconductors and wide-gap insulators were: TASK +0.1 and −0.5 eV, mTASK +0.4 and +0.5, LAK −0.2 and −2.4, HLE17 −0.3 and −1.7, and r²SCAN −0.6 and −2.5. All were low for oxides with empty d shells, and TASK averaged −0.7 in oxides and fluorides. VASP gives the levels, and our own scripts find the band edges. Any check in GPAW calls Libxc through a wrapper of our own for LAK and HLE17, and makes some of its PAW files afresh."}, "values": {"band_gap_in_LAK_in_eV": 1.47, "excess_of_the_least_direct_gap_over_the_band_gap_in_LAK_in_eV": 0}, "structure": {"origin_choice": 2, "cell": {"a": 8.355, "c": 5.779}, "sites": [["Cu", "8c", 0, 0, 0], ["N", "8d", 0, 0, 0.5], ["N", "16h", 0, 0.0562, 0.6864]], "relaxed_in": "r²SCAN", "starting_structure": "a measured one from the Crystallography Open Database"}, "notes_on_the_results": {"notes": ["Band gap in LAK, by VASP, on the structure that r²SCAN gave: 1.47 eV, direct, at Γ.", "Band gap in r²SCAN itself, by our DFT code in the ground state: 1.38 eV, direct, at Γ."]}, "run_times": {"this_calculation": ["VASP, LAK ground state and band-edge search (16 atoms, 45 k-points): 4.6 min on 16 vCPUs (AMD EPYC)."]}}